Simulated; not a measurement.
{"formula": "Bi2FeCrO6", "space_group": "R3", "property": "phonon spectrum", "method": {"name": "harmonic phonons by finite displacements in r²SCAN+U", "program": "The DFT code for the forces and phonopy 4.13 for the interpolation, with our own scripts for the force constants and sums", "known_error": "In our tests of r²SCAN on magnetic insulators, mostly with a U, the highest optical frequency at Γ, without any longitudinal shift, was typically 1% from the measured one and at worst 35% (17 crystals), and the entropy, which lacks the spins' part, up to 22% too low (4)."}, "notes": ["The force constants are from frozen waves at 4 distinct wavevectors, on a superlattice that is at least 11 Å across.", "The LO–TO splitting is from Born charges and ε∞ found by perturbation theory with PBEsol+U, on the crystal as relaxed in PBEsol+U, with a U of 2.8 eV on Cr and 3.5 eV on Fe, so the longitudinal modes and the highest frequency are less sure than the rest.", "The optical frequencies at Γ are without the shift of the longitudinal modes.", "The sums over the modes are given whether or not the crystal survives to each temperature, and leave out anharmonicity, thermal expansion and the spins' part.", "The forces are those of its calculated ferrimagnetic order at 0 K.", "An instability between the calculated wavevectors could be missed, as could a weak one to a uniform strain.", "The Debye temperature is that of a Debye spectrum with the same mean frequency, and can lie far from the usual one, which rests on the sound waves.", "The dispersion's lines are in the reciprocal axes of the conventional cell, and run from Γ up to the wave that doubles the primitive cell. A point with * is interpolated, which is least sure for the lowest branches, and can make a real mode imaginary. At ζ = 0 the longitudinal modes have their shift for that direction.", "Wavevectors q are in the reciprocal axes of the conventional cell.", "The vibrations are calculated without spin–orbit coupling, which can shift them with such heavy atoms.", "The remaining notes are on the crystal's structure and ground state.", "In our tests on oxides, the gap in r²SCAN with a U missed measured ones by 0.5 eV on average, and was about as often too wide as too narrow.", "r²SCAN+U can choose the wrong magnetic order, or give one to a crystal that really has none."], "values": {"has_imaginary_modes": false, "highest_frequency_cm-1": 676, "optical_frequencies_at_gamma_cm-1": [80, 80, 113, 137, 137, 159, 242, 242, 247, 273, 273, 282, 318, 341, 341, 353, 353, 368, 375, 375, 461, 484, 484, 523, 523, 523, 674], "highest_longitudinal_frequency_at_gamma_cm-1": 676, "frequencies_at_zone_boundary_cm-1": {"q = (0, 1/2, 1)": [58, 67, 70, 76, 98, 111, 162, 166, 181, 214, 238, 247, 265, 281, 296, 299, 326, 344, 356, 374, 378, 395, 464, 479, 492, 512, 519, 528, 609, 649], "q = (1/2, 0, 1/2)": [58, 63, 76, 81, 85, 96, 154, 178, 191, 219, 250, 257, 274, 281, 301, 304, 326, 328, 335, 356, 390, 400, 442, 475, 478, 504, 529, 538, 642, 655], "q = (0, 0, 3/2)": [63, 63, 74, 74, 97, 103, 193, 193, 214, 214, 226, 263, 263, 265, 284, 296, 330, 330, 378, 378, 384, 384, 473, 473, 481, 495, 529, 529, 626, 664]}, "dispersion_cm-1": {"(ζ, 0, 0)": {"ζ = 0": [0, 0, 0, 80, 92, 113, 137, 159, 178, 242, 247, 250, 273, 282, 314, 318, 341, 343, 353, 368, 374, 375, 434, 461, 484, 495, 523, 523, 598, 674], "ζ = 3/4*": [55, 66, 76, 81, 96, 102, 173, 181, 211, 222, 232, 250, 256, 277, 285, 304, 334, 346, 357, 364, 381, 386, 458, 471, 493, 511, 516, 534, 620, 660], "ζ = 3/2": [58, 67, 70, 76, 98, 111, 162, 166, 181, 214, 238, 247, 265, 281, 296, 299, 326, 344, 356, 374, 378, 395, 464, 479, 492, 512, 519, 528, 609, 649]}, "(ζ, ζ, 0)": {"ζ = 0": [0, 0, 0, 80, 92, 113, 137, 159, 178, 242, 247, 250, 273, 282, 314, 318, 341, 343, 353, 368, 374, 375, 434, 461, 484, 495, 523, 523, 598, 674], "ζ = 1/3*": [60, 68, 75, 84, 87, 99, 171, 190, 208, 214, 228, 241, 257, 282, 300, 308, 326, 344, 349, 358, 387, 392, 436, 476, 489, 514, 519, 536, 638, 643], "ζ = 1/2": [58, 67, 70, 76, 98, 111, 162, 166, 181, 214, 238, 247, 265, 281, 296, 299, 326, 344, 356, 374, 378, 395, 464, 479, 492, 512, 519, 528, 609, 649]}, "(0, 0, ζ)": {"ζ = 0": [0, 0, 0, 80, 80, 113, 137, 137, 191, 242, 242, 260, 273, 273, 304, 332, 341, 341, 353, 353, 375, 375, 452, 467, 484, 484, 523, 523, 583, 676], "ζ = 3/4*": [39, 45, 80, 82, 82, 108, 152, 162, 200, 231, 235, 263, 268, 269, 290, 321, 335, 340, 357, 363, 381, 385, 468, 475, 481, 483, 521, 532, 601, 673], "ζ = 3/2": [63, 63, 74, 74, 97, 103, 193, 193, 214, 214, 226, 263, 263, 265, 284, 296, 330, 330, 378, 378, 384, 384, 473, 473, 481, 495, 529, 529, 626, 664]}}, "density_of_states": {"bin_width_cm-1": 40, "percent_of_modes": [0, 11, 9, 2, 7, 8, 9, 8, 11, 9, 1, 6, 8, 5, 0, 3, 3]}, "mean_frequency_cm-1": 309, "mean_frequency_by_element_cm-1": {"Bi": 98, "Fe": 243, "Cr": 308, "O": 390}, "debye_temperature_of_the_mean_frequency_K": 592, "widest_gap_cm-1": 45, "branch_groups": [{"branches": 6, "range_cm-1": [0, 113], "kinetic_energy_percent": {"Bi": 88}}, {"branches": 16, "range_cm-1": [137, 400], "kinetic_energy_percent": {"O": 64, "Fe": 16, "Cr": 15}}, {"branches": 6, "range_cm-1": [434, 538], "kinetic_energy_percent": {"O": 92}}, {"branches": 2, "range_cm-1": [583, 676], "kinetic_energy_percent": {"O": 95}}], "zero_point_energy_meV_per_atom": 57.4, "vibrational_free_energy_meV_per_atom": {"50 K": 57, "100 K": 55, "200 K": 43, "298 K": 24, "600 K": -73, "1000 K": -259}, "vibrational_entropy_J_per_K_mol_atoms": {"50 K": 2.2, "100 K": 6.5, "200 K": 15.3, "298 K": 22.7, "600 K": 38.2, "1000 K": 50.5}, "isochoric_heat_capacity_J_per_K_mol_atoms": {"50 K": 4.0, "100 K": 9.0, "200 K": 16.6, "298 K": 20.2, "600 K": 23.6, "1000 K": 24.4}, "isochoric_specific_heat_at_298_K_J_per_g_K": 0.325, "mean_on_site_force_constant_N_per_m": {"Bi": 170, "Fe": 225, "Cr": 330, "O": 162}, "rms_displacement_along_one_axis_at_298_K_Å": {"Bi": 0.081, "Fe": 0.072, "Cr": 0.063, "O": 0.085}, "rms_displacement_along_one_axis_at_0_K_Å": {"Bi": 0.032, "Fe": 0.039, "Cr": 0.036, "O": 0.057}, "rms_displacement_by_axis_at_298_K_Å": {"Bi": {"c": 0.075, "perpendicular to c": 0.083}, "Fe": {"c": 0.073, "perpendicular to c": 0.072}, "Cr": {"c": 0.066, "perpendicular to c": 0.062}, "O": {"c": 0.086, "perpendicular to c": 0.085}}}, "structure": {"cell": {"a": 5.555, "c": 13.759}, "sites": [["Bi", "3a", 0, 0, 0], ["Bi", "3a", 0, 0, 0.4966], ["Fe", "3a", 0, 0, 0.223], ["Cr", "3a", 0, 0, 0.7167], ["O", "9b", 0.1052, 0.3488, 0.787], ["O", "9b", 0.1108, 0.7569, 0.2891]], "relaxed_in": "r²SCAN+U (U = 2.5 eV on Fe and 1 eV on Cr)", "starting_structure": "a calculated one from the Materials Project"}, "ground_state": {"method": "r²SCAN+U", "program": "dft", "energy_above_hull_meV_per_atom": 20, "magnetic_order": "ferrimagnetic"}, "notes_on_the_results": {"notes": ["The zone's boundary is listed only where a wave doubles the cell. The softest mode there has 96% of its kinetic energy on Bi, and moves the atoms mostly perpendicular to c. Bi moves furthest."]}, "run_times": {"this_property": ["r²SCAN+U single point (10 atoms, 6×6×6 k-mesh, spin-polarised): 34 s on 4 vCPUs (AMD EPYC).", "r²SCAN+U single point, 92 runs (spin-polarised): from 16 s (10 atoms, 6×6×6 k-mesh) to 46 s (20 atoms, 108 k-points) on 16 vCPUs, summing to 52 min.", "PBEsol+U single point, 2 runs (10 atoms, spin-polarised): 8 s (4×4×4 k-mesh) and 23 s (7×7×7 k-mesh) on 4 vCPUs (AMD EPYC).", "PBEsol+U relaxation (10 atoms, 4×4×4 k-mesh, spin-polarised, 7 steps): 20 s on 4 vCPUs (AMD EPYC).", "PBEsol+U single point with band energies (10 atoms, 7×7×7 k-mesh, bands at 92 k-points, spin-polarised): 11 s on 16 vCPUs (AMD EPYC).", "PBEsol+U single point with band energies (10 atoms, 7×7×7 k-mesh, bands at 51 k-points, spin-polarised): 29 s on 4 vCPUs (AMD EPYC).", "PBEsol+U DFPT permittivity and Born charges with their ground state (10 atoms, 6×6×6 k-mesh, further k-points of its own for the field's response, spin-polarised): 30 s on 16 vCPUs (AMD EPYC).", "phonopy, phonon spectrum and thermal properties from given force constants (10 atoms): 5 s on 4 vCPUs (AMD EPYC).", "phonopy, phonon density of states from given force constants (10 atoms): 3 s on 4 vCPUs (AMD EPYC).", "phonopy, phonon dispersion from given force constants (10 atoms): 2 s on 4 vCPUs (AMD EPYC).", "Together these used 14 vCPU-hours."]}}